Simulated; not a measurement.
{"formula": "MgCrSn4", "space_group": "I4/mcm", "property": "electric field gradients and quadrupole couplings", "method": {"name": "r²SCAN", "program": "dft", "known_error": "In our tests on 74 crystals, none a known magnet or with a U, 83 quadrupole couplings lay typically 10% from the measured ones, but small ones can be far off, and in four salts with nearly degenerate d orbitals Fe's Mössbauer splittings were mostly 1.6 to 3 times too large."}, "notes": ["The gradients are for atoms at rest. Vzz is the tensor's principal value of largest size. A coupling is the size of eQVzz/h, for the isotope's tabulated quadrupole moment Q (Stone, IAEA, INDC(NDS)-0833, 2021).", "Spin–orbit coupling is left out, which can move the gradients at and beside Sn. In our tests it moved some heavy elements' by next to nothing, and Bi's in Bi₂Se₃ by over half.", "The gradients are those of the magnetic state, whose order, uneven filling of the orbitals or slight distortion can give a site a gradient or an asymmetry that the structure's symmetry forbids. Where it makes a site's atoms differ, the largest is given. An NQR line leaves out the hyperfine field of that order, which would split it.", "The remaining notes are on the crystal's structure and ground state.", "r²SCAN puts the magnetic metals Cr, Fe and Co too low in energy beside many of their compounds, so one that has been made can seem unstable, most of all where that element is among its competing phases. r²SCAN puts grey tin, the reference for Sn, about 0.1 eV per atom too far below white tin, the metal (against the real difference in Mehl et al., arXiv:2010.07168). So a metal's formation energy can be about 0.1 eV too high for each Sn atom, as our fit to measured intermetallics also finds, with a wide scatter. That changes its energy above the hull only where elemental Sn is a competing phase.", "r²SCAN can give a metal moments that are too large, or that the real one lacks, and can choose the wrong order."], "caution": "Some of these results are doubtful; see the notes after them.", "structure": {"cell": {"a": 6.898, "c": 11.718}, "sites": [["Mg", "4c", 0, 0, 0], ["Cr", "4a", 0, 0, 0.25], ["Sn", "16l", 0.1561, 0.6561, 0.1361]], "relaxed_in": "r²SCAN", "starting_structure": "a calculated one from the Alexandria database"}, "values": {"sites": {"Mg": {"Vzz_1e21_V_per_m2": -1.15, "asymmetry": 0.0, "Vzz_axis": "along c (towards a neighbouring Cr)", "isotope": "25Mg", "quadrupole_coupling_size_MHz": 5.52, "highest_NQR_line_MHz": 1.66}, "Cr": {"Vzz_1e21_V_per_m2": null}, "Sn": {"Vzz_1e21_V_per_m2": -11.8, "asymmetry": 0.22}}}, "ground_state": {"method": "r²SCAN", "program": "dft", "energy_above_hull_meV_per_atom": 108, "magnetic_order": "antiferromagnetic"}, "notes_on_the_results": {"notes": ["In 10²¹ V/m², Vzz comes out as +0.02 (asymmetry 0.00) at Cr. That isn't given as a value, since it changes much with the k-points.", "At Sn, a coarser mesh of k-points may change the gradient by up to a quarter, or by 0.04 × 10²¹ V/m² where it is small."]}, "run_times": {"this_property": ["r²SCAN single point with electric field gradients, 2 runs (24 atoms, spin-polarised): 36 s (384 k-points) and 49 s (150 k-points) on 16 vCPUs."]}}